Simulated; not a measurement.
{"formula": "BaSr2Cu3O6", "space_group": "P4/mmm", "property": "orbital make-up of the electronic states", "method": {"name": "r²SCAN+U (U = 3 eV on Cu), with Löwdin's projections of the states", "program": "our DFT code", "known_error": "In our tests on eleven compounds of Cr to Ni, VASP's U, which acts on other orbitals than our DFT code's, gave the d states 1 to 9 points more of the valence edge, in one made the lowest empty state another band's, and moved the d states' centre up by up to 0.4 eV and the anion's p down by up to 0.6 in the five where those were compared, while another choice of orbitals often changes a share by 10 to 60% of itself."}, "notes": ["Our DFT code projects the states on free atoms' orbitals, made orthogonal by Löwdin's method, and our own script averages over energy, so counts and shares are approximate.", "A shell's centre is the mean energy of the middle 80% of its filled states, over all its element's atoms, and its marks are the means around their 10% and 90% points. Its count includes its share of the bonds, so a formally empty shell has one too.", "What a shell has below the lowest energy that is counted, as in the 2s bands of N, O and F, is left out, so its count can be short.", "Energies are from the Fermi level, and states are counted down to −12 eV, or −17 for Ba 5p. A shell may have gaps between its marks, so its centre is a mean and needn't be a level. Weight in a distant band can pull a mark far out, and the centre too.", "The U lowers the filled states of the shell that it acts on and raises the empty ones, so these figures depend on its size.", "Densities of states are of both spins, and are converged to about 5%, except beside narrow peaks and in dips. Those at the Fermi level are averaged over about 0.1 eV, so beside a steep edge they take in its tail.", "The rest of the states lies in shells that aren't named, such as most elements' outer s, or in no orbital, as between the atoms. Most metals' empty p shells aren't projected on, so their neighbours' counts and shares take in part of that weight.", "The empty d shells of Ba and Sr are projected on for the shares, and not for the counts.", "The d shells of Ba and Sr are wide enough to take in part of the neighbours' states, so their weight at the Fermi level can be too high.", "These states are calculated without spin–orbit coupling, which would split Ba 5p.", "The remaining notes are on the crystal's structure and ground state.", "r²SCAN+U can choose the wrong magnetic order, or give one to a crystal that really has none."], "caution": "The crystal's structure or ground state is in some doubt; see the notes after the results.", "values": {"filled_shells": {"Ba 5p": {"electrons_per_atom": 5.9, "centre_eV": -10.88, "lower_mark_eV": -11.3, "upper_mark_eV": -9.2}, "Cu 3d": {"electrons_per_atom": 9.3, "centre_eV": -3.27, "lower_mark_eV": -5.0, "upper_mark_eV": -1.0}, "O 2p": {"electrons_per_atom": 5.2, "centre_eV": -2.2, "lower_mark_eV": -5.0, "upper_mark_eV": -0.5}}, "states_at_the_fermi_level_per_eV_per_atom": 0.45, "mean_states_per_eV_per_atom_in_ranges_from_the_fermi_level": {"−1.5 to 0 eV": 1.06, "−0.3 to 0 eV": 0.76, "0 to 0.3 eV": 0.22, "0 to 1.5 eV": 0.075}, "shares_at_the_fermi_level_percent": {"O 2p": 62, "Cu 3d": 32, "Sr 4d": 3, "the rest": 3}, "states_at_the_fermi_level_per_eV_per_atom_of_its_element": {"Ba 5d": 0.012, "Sr 4d": 0.069, "Cu 3d": 0.58, "O 2p": 0.56}}, "structure": {"cell": {"a": 3.832, "c": 12.286}, "sites": [["Ba", "1a", 0, 0, 0], ["Sr", "2g", 0, 0, 0.3033], ["Cu", "1d", 0.5, 0.5, 0.5], ["Cu", "2h", 0.5, 0.5, 0.1691], ["O", "2h", 0.5, 0.5, 0.3556], ["O", "4i", 0, 0.5, 0.1591]], "relaxed_in": "r²SCAN+U (U = 3 eV on Cu)", "starting_structure": "a calculated one from the Alexandria database"}, "ground_state": {"method": "r²SCAN+U", "program": "our DFT code", "energy_above_hull_meV_per_atom": 121, "magnetic_order": "ferrimagnetic", "kind_of_order_is_decided_in_this_method": false}, "notes_on_the_results": {"notes": ["Within 1.5 eV of the Fermi level the density of states, per eV and atom and averaged over about 0.1 eV, is highest (1.44) at −0.75 eV. It stays above half of that from −2.73 to −0.38 eV, which reaches beyond those 1.5 eV. Unaveraged, it is under 0.002, as in a gap or a very light band, from about +0.53 to +1.03 eV.", "The remaining notes are on the crystal's structure and ground state.", "The magnetic order is undecided, since the lowest states are too close to rank with confidence.", "The electrons with a U may settle in several states, and this is the lowest that a search found in this cell.", "The ground state's Fermi level lies about 0.5 eV below a gap of about 0.5 eV, with 2 holes between them for every 24 atoms.", "The crystal comes out as a metal with its U, which suits insulators: a U favours moments, and an order of charges or orbitals that would open a gap can be missed."]}, "run_times": {"this_property": ["Our DFT code, r²SCAN+U single point with density of states, 2 runs (24 atoms, 147 k-points, 864-point k-mesh for the density of states, spin-polarised): 72 s to 3.0 min each on 16 vCPUs.", "Of these, the runs added for the analysis of the shells (methods run: r²SCAN+U) used 19 vCPU-minutes.", "Of these, the runs added for the analysis of the Fermi level (methods run: r²SCAN+U) used 49 vCPU-minutes.", "A calculation may also rest on runs that weren't added for it."]}}